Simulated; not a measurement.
{"formula": "Pb3Bi2Po2S4", "space_group": "R-3m", "property": "orbital make-up of the electronic states", "method": {"name": "r²SCAN+rVV10, with Löwdin's projections of the states", "program": "our DFT code", "known_error": "In our tests on 61 crystals, our DFT code and VASP agreed within 0.05 eV on a centre and 1 point on a share nine times in ten, but another choice of orbitals often changes a share by 10 to 60% of itself, and typically moves a centre by 0.1 eV, or by 0.3 for an early metal's d and 0.7 for a metal's p."}, "notes": ["Our DFT code projects the states on free atoms' orbitals, made orthogonal by Löwdin's method, and our own script averages over energy, so counts and shares are approximate.", "A shell's centre is the mean energy of the middle 80% of its filled states, over all its element's atoms, and its marks are the means around their 10% and 90% points. Its count includes its share of the bonds, so a formally empty shell has one too.", "Energies are from the valence-band top, and states are counted down to −17 eV. A shell may have gaps between its marks, so its centre is a mean and needn't be a level. Weight in a distant band can pull a mark far out, and the centre too.", "The shares of the highest filled and the lowest empty state are means over any states that are degenerate with them. Those within 0.3 eV can differ, since a flatter band nearby can outweigh that state.", "The rest of the states lies in shells that aren't named, such as most elements' outer s, or in no orbital, as between the atoms.", "These states are calculated without spin–orbit coupling, which would split Bi 6p, Pb 6p and Po 6p, and could mix or swap the make-up of the band edges.", "The remaining notes are on the crystal's structure and ground state.", "Nearly all the compounds of Po from which the hull is built are copies of like elements' compounds, so a missing competing phase is likelier than usual.", "Without spin–orbit coupling, the gap in r²SCAN+rVV10 of a compound of Pb, Bi or Po can be far wider than the real one, as it is in PbTe and Bi₂Te₃.", "With spin–orbit coupling a gap in r²SCAN+rVV10 is usually too narrow, so it needn't be nearer the real one than the gap without."], "structure": {"cell": {"a": 4.261, "c": 61.396}, "sites": [["Pb", "3a", 0, 0, 0], ["Pb", "6c", 0, 0, 0.2783], ["Bi", "6c", 0, 0, 0.4438], ["Po", "6c", 0, 0, 0.1922], ["S", "6c", 0, 0, 0.0823], ["S", "6c", 0, 0, 0.3608]], "relaxed_in": "r²SCAN+rVV10", "starting_structure": "a calculated one, made by putting other elements into a structure from the Materials Project or the Crystallography Open Database, with its cell estimated from like compounds, by learned potentials and a fit to DFT's volumes"}, "values": {"filled_shells": {"Pb 6s": {"electrons_per_atom": 1.9, "centre_eV": -7.37, "lower_mark_eV": -9.7, "upper_mark_eV": -1.6}, "Pb 6p": {"electrons_per_atom": 1.5, "centre_eV": null, "lower_mark_eV": null, "upper_mark_eV": -1.6}, "Bi 6s": {"electrons_per_atom": 2.0, "centre_eV": -10.55, "lower_mark_eV": -13.5, "upper_mark_eV": -4.7}, "Bi 6p": {"electrons_per_atom": 2.5, "centre_eV": null, "lower_mark_eV": null, "upper_mark_eV": -1.2}, "Po 6p": {"electrons_per_atom": 4.2, "centre_eV": -2.16, "lower_mark_eV": -5.0, "upper_mark_eV": -0.7}, "S 3p": {"electrons_per_atom": 4.7, "centre_eV": -2.66, "lower_mark_eV": -5.5, "upper_mark_eV": -0.9}}, "shares_within_0.3_eV_of_the_valence_band_top_percent": {"S 3p": 35, "Po 6p": 30, "Bi 6p": 10, "Pb 6s": 10, "Bi 6s": 5, "Pb 6p": 5, "the rest": 5}, "shares_within_0.3_eV_of_the_conduction_band_bottom_percent": {"Pb 6p": 37, "Bi 6p": 25, "Po 6p": 11, "S 3p": 4, "Bi 6s": 2, "Pb 6s": 1, "the rest": 19}, "shares_of_the_highest_filled_state_percent": {"S 3p": 41, "Po 6p": 28, "Pb 6s": 14, "Bi 6p": 7, "Bi 6s": 7, "the rest": 3}, "shares_of_the_lowest_empty_state_percent": {"Pb 6p": 41, "Bi 6p": 29, "Po 6p": 5, "Bi 6s": 1, "the rest": 23}}, "ground_state": {"method": "r²SCAN+rVV10", "program": "our DFT code", "energy_above_hull_meV_per_atom": 2, "magnetic_order": "none"}, "notes_on_the_results": {"notes": ["Part of Pb 6p lies far down, among the s bands, which pull its lower mark down to −12.8 eV, and can pull its centre too, which comes out at −4.47 eV, so neither is given as a value.", "Part of Bi 6p lies far down, among the s bands, which pull its lower mark down to −9.4 eV, and can pull its centre too, which comes out at −3.43 eV, so neither is given as a value."]}, "run_times": {"this_property": ["Our DFT code, r²SCAN+rVV10 single point with density of states (11 atoms, 7×7×7 k-mesh, 15×15×15 k-mesh for the density of states): 52 s on 16 vCPUs (AMD EPYC)."]}}